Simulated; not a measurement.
{"formula": "Ru3Al2Si3", "space_group": "P-1", "property": "point defect", "of": {"defect": "P on Si's site", "site": ["Si", "2i", 0.4589, 0.5848, 0.6484]}, "method": {"name": "HSE06 supercell at one k-point, with the atoms held where r²SCAN left them after a search in PBEsol, and corrected for its size", "program": "VASP 6.6.1, with our DFT code for the band gap and the permittivities, and pydefect 0.10.1 for the correction"}, "notes": ["Charges from +1 to −1 were calculated, in a supercell of 80 atoms whose images lie 10.5 Å apart. There, at one mean-value k-point, away from Γ, VASP relaxed twelve defect structures with PBEsol, and then, with r²SCAN, the best at each charge that the defect held. A relaxation stops, often at its first step in the second functional, once it is predicted to gain under 4 meV more in the first or 8 meV in the second, and that gain is counted. One that runs out of steps may have up to 50 meV left. The size correction (after Kumagai and Oba) uses a static permittivity of 35 to 43 by axis, from our DFT code's perturbation theory with r²SCAN. That functional gives this crystal a direct gap of only 0.19 eV, so the permittivity is a rough one, from a coarse k-mesh that avoids the points of high symmetry. Of three sites it is on the one that is lowest at a charge of +1, by 0.00 and 0.00 eV in PBEsol. Its other charges were started only there, and on another site its levels may differ.", "Only the nearest neighbours are listed, so longer bonds may be left out.", "The remaining notes are on the crystal's structure and ground state.", "In an intermetallic compound, boride, carbide or silicide of a transition metal, the gap in r²SCAN can be too wide as well as too narrow."], "caution": "Some of these results are doubtful; see the notes after them.", "structure": {"cell": {"a": 4.756, "b": 6.635, "c": 7.817, "alpha": 102.7, "beta": 106.35, "gamma": 100.59}, "sites": [["Ru", "2i", 0.0399, 0.2886, 0.4217], ["Ru", "2i", 0.1372, 0.32, 0.0571], ["Ru", "2i", 0.3683, 0.0269, 0.2343], ["Al", "2i", 0.048, 0.643, 0.2681], ["Al", "2i", 0.4219, 0.6749, 0.0592], ["Si", "2i", 0.1891, 0.9771, 0.8884], ["Si", "2i", 0.2657, 0.0253, 0.5227], ["Si", "2i", 0.4589, 0.5848, 0.6484]], "relaxed_in": "r²SCAN", "starting_structure": "a guess, made by putting other elements into another crystal's structure, and relaxing or resizing it with learned potentials"}, "values": {"host_band_gap_eV": 0.6, "stable_charges": [1, 0], "further_charges_may_be_stable": true, "transition_levels": [{"charges": "+1/0", "above_valence_band_eV": null, "below_conduction_band_eV": null}]}, "ground_state": {"method": "r²SCAN", "program": "our DFT code", "energy_above_hull_meV_per_atom": 0, "magnetic_order": "none"}, "notes_on_the_results": {"notes": ["VASP then ran HSE06 on two of the defect's structures and on the perfect cell, with the atoms held. Those are the states that were stable in r²SCAN or might become so, and the hybrid hasn't tested any other charge. The valence-band top is the perfect cell's highest level, moved by r²SCAN's step from its k-point to the true top, and the gap of 0.6 eV is HSE06's by our DFT code.", "A carrier is widely spread in the hybrid. In so small a cell its exchange with itself and the size correction then make its level too deep, so that isn't settled.", "As the Fermi level rises through the gap, the defect's charge goes from +1 to 0. (+1/0) isn't settled, and came out 0.51 eV above the valence-band top and 0.09 eV below the conduction-band bottom. No negative state was found to be stable in the gap.", "Counting from the valence-band top, the study from r²SCAN's energies, in the same gap, has (+1/0) shallow, under 0.01 eV from the conduction-band bottom by a hydrogen-like model.", "At a charge of +1, it has 5 Ru at 2.36 to 2.62 Å, 1 Si at 2.52 Å and 1 Al at 2.97 Å, where Si had 5 Ru at 2.41 to 2.63 Å, 1 Si at 2.52 Å and 1 Al at 2.92 Å. At a charge of 0, with one unpaired electron and 53% of the atoms' spin on three Ru, it has 5 Ru at 2.37 to 2.59 Å, 1 Si at 2.52 Å and 1 Al at 2.95 Å, where Si had 5 Ru at 2.41 to 2.63 Å, 1 Si at 2.52 Å and 1 Al at 2.92 Å.", "At a charge of 0 a carrier has a wide orbital, which in so small a cell gains up to 0.12 eV too much by exchange with itself, so it may be bound that much less.", "At a charge of −1 the extra electrons spread widely from each of the search's usual starting structures that settled in PBEsol, whose conduction band lies too low. A DX centre isn't ruled out."], "on_the_method": {"known_error": "Twenty donors' levels were 0.13 eV from measured ones on average, but the eight deeper than 0.1 eV were 0.3 off and the worst 1.2."}}, "run_times": {"this_property": ["Our DFT code, r²SCAN single point (16 atoms, 45 k-points): 10 s on 4 vCPUs (AMD EPYC).", "Our DFT code, HSE06 single point with band energies, 2 runs (16 atoms, 72 k-points): 4.1 min (bands at 5 k-points) and 4.9 min (bands at 7 k-points) on 16 vCPUs (AMD EPYC).", "Our DFT code, r²SCAN single point with band energies (16 atoms, 96 k-points, bands at 4 k-points): 7 s on 16 vCPUs (AMD EPYC).", "Our DFT code, r²SCAN DFPT permittivity and Born charges with their ground state (16 atoms, 45 k-points): 2.4 min on 16 vCPUs (AMD EPYC).", "Our DFT code, r²SCAN DFPT Γ-point phonons with their ground state (16 atoms, 45 k-points): 44 s on 16 vCPUs (AMD EPYC).", "pydefect, finite-size charge corrections, 12 runs: 2 to 4 s each on 4 vCPUs (AMD EPYC), summing to 35 s.", "Its runs, timed or not, include those on the perfect crystal, and the semilocal search for the defect's structures."]}}